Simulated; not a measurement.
{"formula": "C2Cl6", "space_group": "Pnma", "property": "refractive index and optical absorption", "method": {"name": "r²SCAN+rVV10 by independent particles, moved to HSE06's gap, without excitons, local fields, phonons or spin–orbit coupling", "program": "dft", "known_error": "In our tests on three crystals of molecules or rare-gas atoms the refractive index was 6 to 9% too high, partly because their relaxed cells are denser than the measured ones."}, "notes": ["Local fields, which are strong in a molecule or a molecular ion, would lower the index most along its bonds, and can halve the birefringence.", "The onsets rest on HSE06's gap, which is too narrow in such crystals, and leave out excitons, which lower a real edge and so take back much of that error, or reverse it. In our two tests, that gap lay 0.3 and 0.4 eV above the measured edge of absorption.", "Coordinates of k are in the reciprocal axes of the conventional cell.", "The remaining notes are on the crystal's structure and ground state.", "In a crystal of molecules, the gap in r²SCAN+rVV10 was typically 35 to 45% narrower than by G₀W₀ in our tests."], "structure": {"cell": {"a": 11.107, "b": 9.961, "c": 6.274}, "sites": [["C", "4c", 0.1091, 0.25, 0.2142], ["C", "4c", 0.1428, 0.25, 0.9693], ["Cl", "4c", 0.0086, 0.25, 0.8154], ["Cl", "4c", 0.2422, 0.25, 0.3688], ["Cl", "8d", 0.024, 0.1042, 0.2731], ["Cl", "8d", 0.2283, 0.1048, 0.9087]], "relaxed_in": "r²SCAN+rVV10", "starting_structure": "a measured one from the Crystallography Open Database"}, "values": {"refractive_index_at_long_wavelengths": 1.76, "electronic_permittivity": 3.11, "refractive_index_at_589_nm": 1.79, "refractive_index_at_589_nm_by_polarisation": {"along a": 1.82, "along b": 1.83, "along c": 1.7}, "birefringence_at_long_wavelengths": 0.126, "birefringence_at_589_nm": 0.134, "abbe_number": 49, "onset_of_direct_absorption_at_1_per_μm_eV": 6.45, "onset_above_band_gap_eV": 0.4, "onset_of_direct_absorption_at_10_per_μm_eV": 6.73, "direct_absorption_at_589_nm_per_μm": 0, "efficiency_of_an_ideal_solar_cell_0.5_μm_thick_by_direct_absorption_percent": 0.0}, "ground_state": {"method": "r²SCAN+rVV10", "program": "dft", "energy_above_hull_meV_per_atom": 0, "magnetic_order": "none"}, "notes_on_the_results": {"notes": ["Every transition is moved up by 1.22 eV, which makes the least direct gap 6.07 eV, as in HSE06. That is also its band gap, to within 0.02 eV.", "The transition across r²SCAN+rVV10's least direct gap, at a point near k = (0.33, 0, 0), is forbidden or nearly so: its Kane energy 2|p|²/m is under 0.01 eV. The first transition at that point whose mean Kane energy is 1 eV or more lies 1.15 eV higher.", "Direct absorption that is under 1 per μm, but can still matter in a thick piece, begins at the least direct gap of 6.07 eV.", "Some polarisation reaches 1 per μm at 6.44 eV, and at 6.54 eV all of them do, a spread of 0.11 eV. By axis, it is first reached at 6.44 eV along a, 6.44 eV along b and 6.54 eV along c.", "Up to 13 eV, the mean ε₂, smoothed by 0.1 eV, has 5 peaks, of which the lowest in energy and the most prominent are 3.4 at 7.8 eV, 3.4 at 8.9 eV, 5.5 at 11.7 eV and 6.0 at 12.5 eV."]}, "run_times": {"this_property": ["HSE06 single point with band energies (32 atoms, 12 k-points, bands at 7 k-points): 16 s on 32 vCPUs (AMD EPYC).", "r²SCAN+rVV10 single point with independent-particle optics (32 atoms, 24 k-points, 12-point k-mesh for the optics, 230 bands, k·p interpolation between the k-points): 26 s on 16 vCPUs (AMD EPYC).", "r²SCAN+rVV10 single point with independent-particle optics (32 atoms, 24 k-points, 1 k-point for the optics, 76 empty bands): 22 s on 16 vCPUs (AMD EPYC).", "Together these used 21 vCPU-minutes."]}}